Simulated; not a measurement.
{"formula": "Tm2Si2O7", "space_group": "C2/m", "property": "band gap under pressure", "method": {"name": "r²SCAN, from cells of slightly less and more volume with the shape and atoms relaxed, at 0 K", "program": "our DFT code", "known_error": "In our tests of r²SCAN on nine mostly stiff crystals without moments, the gap's dE/d ln V was on average 1.0 eV from the measured one and its dE/dP 7 meV per GPa, though a soft crystal's error per GPa can be many times that; none of those tests used our PAW files with 4f in the core."}, "notes": ["The remaining notes are on the crystal's structure and ground state.", "Tm is calculated as trivalent, with its 4f electrons held in the core, so their moment and levels are left out. Its PAW file is pslibrary's, regenerated with an added f projector that was set by agreement with VASP.", "Tm's empty 4f level may really lie below the conduction band, and narrow the gap.", "The gap in r²SCAN is usually too narrow, unless a real 4f level lies inside it."], "caution": "Some of these results are doubtful; see the notes after them.", "structure": {"cell": {"a": 6.773, "b": 8.844, "c": 4.718, "beta": 102.02}, "sites": [["Tm", "4g", 0, 0.3073, 0], ["Si", "4i", 0.2201, 0, 0.4117], ["O", "2c", 0, 0, 0.5], ["O", "4i", 0.384, 0, 0.7162], ["O", "8j", 0.2366, 0.1513, 0.2199]], "relaxed_in": "r²SCAN", "starting_structure": "a measured one from the Crystallography Open Database"}, "values": {"gap_slope_with_pressure_meV_per_GPa": null, "gap_slope_with_log_volume_eV": null, "least_direct_gap_slope_with_log_volume_eV": null, "hydrostatic_bulk_modulus_GPa": 156}, "ground_state": {"method": "r²SCAN", "program": "our DFT code", "energy_above_hull_meV_per_atom": 0, "band_gap_eV": 5.49, "magnetic_order_without_4f_moments": "none"}, "notes_on_the_results": {"notes": ["With 2% less and more volume (steps of 0.02 in ln V), and the shape and atoms relaxed, the pressure changes by +3.20 and −3.05 GPa, which is a bulk modulus of 156 GPa. Each 1% of volume changes a by 0.20%, b by 0.48% and c by 0.36%, and the angles too.", "The r²SCAN gap changes by +68 meV when squeezed and by −78 meV when stretched. Those make no single slope. The squeezed side alone gives a dE/d ln V of −3.41 eV and the stretched side −3.88, and neither counts as a result.", "The least direct gap changes by +68 meV when squeezed and by −78 meV when stretched. Those make no single slope. The squeezed side alone gives a dE/d ln V of −3.41 eV and the stretched side −3.88, and neither counts as a result."]}, "run_times": {"this_property": ["Our DFT code, r²SCAN relaxation in a fixed cell, 9 runs (11 atoms, 288 k-points): from 9 s (2 steps) to 16 s (4 steps) on 16 vCPUs (AMD EPYC), summing to 1.8 min.", "Our DFT code, r²SCAN single point with band energies, 3 runs (11 atoms, 75 k-points): from 8 s (bands at 78 k-points) to 10 s (bands at 67 k-points) on 4 vCPUs (AMD EPYC), summing to 27 s.", "Together these used 31 vCPU-minutes."]}}